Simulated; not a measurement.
{"formula": "Y3Rh4Sn", "space_group": "R-3m", "property": "orbital make-up of the electronic states", "method": {"name": "r²SCAN, with Löwdin's projections of the states", "program": "our DFT code", "known_error": "In our tests on 61 crystals, our DFT code and VASP agreed within 0.05 eV on a centre and 1 point on a share nine times in ten, but another choice of orbitals often changes a share by 10 to 60% of itself, and typically moves a centre by 0.1 eV, or by 0.3 for an early metal's d and 0.7 for a metal's p."}, "notes": ["Our DFT code projects the states on free atoms' orbitals, made orthogonal by Löwdin's method, and our own script averages over energy, so counts and shares are approximate.", "A shell's centre is the mean energy of the middle 80% of its filled states, over all its element's atoms, and its marks are the means around their 10% and 90% points. Its count includes its share of the bonds, so a formally empty shell has one too.", "Energies are from the Fermi level, and states are counted down to −12 eV, or −17 for Y 4d, Sn 5s and Sn 5p. A shell may have gaps between its marks, so its centre is a mean and needn't be a level. Weight in a distant band can pull a mark far out, and the centre too.", "Densities of states are of both spins, and are converged to about 5%, except beside narrow peaks and in dips. Those at the Fermi level are averaged over about 0.1 eV, so beside a steep edge they take in its tail.", "The rest of the states lies in shells that aren't named, such as most elements' outer s, or in no orbital, as between the atoms. Most metals' empty p shells aren't projected on, so their neighbours' counts and shares take in part of that weight.", "The d shell of Y is wide enough to take in part of the neighbours' states, so its weight in the filled states and at the Fermi level can be too high.", "These states are calculated without spin–orbit coupling, which would split Sn 5p."], "caution": "The crystal's structure or ground state is in some doubt; see the notes after the results.", "structure": {"cell": {"a": 4.756, "c": 23.301}, "sites": [["Y", "3a", 0, 0, 0], ["Y", "6c", 0, 0, 0.2457], ["Rh", "6c", 0, 0, 0.1251], ["Rh", "6c", 0, 0, 0.3774], ["Sn", "3b", 0, 0, 0.5]], "relaxed_in": "r²SCAN", "starting_structure": "a calculated one from the Alexandria database"}, "values": {"filled_shells": {"Y 4d": {"electrons_per_atom": 2.0, "centre_eV": -2.78, "lower_mark_eV": -4.6, "upper_mark_eV": -0.8}, "Rh 4d": {"electrons_per_atom": 8.4, "centre_eV": -2.59, "lower_mark_eV": -3.8, "upper_mark_eV": -1.5}, "Sn 5s": {"electrons_per_atom": 1.3, "centre_eV": -8.39, "lower_mark_eV": -9.1, "upper_mark_eV": -3.7}, "Sn 5p": {"electrons_per_atom": 2.7, "centre_eV": -3.7, "lower_mark_eV": -5.0, "upper_mark_eV": -0.7}}, "states_at_the_fermi_level_per_eV_per_atom": 0.72, "mean_states_per_eV_per_atom_in_ranges_from_the_fermi_level": {"−1.5 to 0 eV": 0.46, "−0.3 to 0 eV": 0.47, "0 to 0.3 eV": 0.72, "0 to 1.5 eV": 0.58}, "shares_at_the_fermi_level_percent": {"Rh 4d": 53, "Y 4d": 20, "Sn 5p": 12, "Sn 5s": 1, "the rest": 15}, "states_at_the_fermi_level_per_eV_per_atom_of_its_element": {"Y 4d": 0.37, "Rh 4d": 0.77, "Sn 5s": 0.036, "Sn 5p": 0.68}}, "ground_state": {"method": "r²SCAN", "program": "our DFT code", "energy_above_hull_meV_per_atom": 49, "magnetic_order": "ferromagnetic", "kind_of_order_is_decided_in_this_method": false}, "notes_on_the_results": {"notes": ["Within 1.5 eV of the Fermi level the density of states, per eV and atom and averaged over about 0.1 eV, is highest (0.77) at +0.10 eV. Within 1.5 eV of the Fermi level it is lowest (0.24) at −0.30 eV.", "The remaining notes are on the crystal's structure and ground state.", "The magnetic order is undecided, since the lowest states are too close to rank with confidence. DFT often gives a metal weak moments that the real one lacks, so this one's may not be real."]}, "run_times": {"this_property": ["Our DFT code, r²SCAN single point with density of states (8 atoms, 9×9×9 k-mesh, 16×16×16 k-mesh for the density of states, spin-polarised): 62 s on 16 vCPUs (AMD EPYC)."]}}